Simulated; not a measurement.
{"material": "amorphous La₄₀Zr₃₁Ti₂₉ oxide", "nominal_atomic_percent": {"La": 14.29, "O": 64.29, "Ti": 10.36, "Zr": 11.07}, "how_its_cells_were_made": "The learned potential PET-MAD-S 1.6 cooled 6 melts of about 98 atoms (starting temperature 4000 to 4300 K) at 88 to 95 K/ps, with its pressure corrected to DFT's, to 45% of their starting temperature, and then to 300 K in a few ps. VASP, in r²SCAN+rVV10 without spin, then relaxed each glass's atoms and volume at 0 K. Springs kept the hot anions from pairing. So fast a quench leaves more disorder than a real glass has, and the composition may really crystallise or unmix.", "cell": "Number 2 of 6. One cell's values scatter about the glass's.", "atoms_in_the_cell": {"La": 14, "O": 63, "Ti": 10, "Zr": 11}, "structure": {"method": "A learned potential's quench, last relaxed in r²SCAN+rVV10 by our DFT code.", "cubic_cell_side_angstrom": 11.029, "positions_angstrom": {"La": [[3.72, 10.24, 3.14], [4.89, 3.36, 6.93], [10.62, 1.0, 8.03], [4.8, 3.84, 3.33], [2.99, 6.77, 4.01], [0.22, 3.5, 4.96], [6.58, 6.18, 8.85], [0.87, 8.32, 8.78], [8.5, 9.99, 3.35], [3.87, 2.97, 10.2], [8.93, 9.88, 10.4], [6.55, 6.87, 1.86], [0.49, 3.99, 0.2], [6.78, 0.0, 7.59]], "O": [[5.27, 7.96, 7.47], [8.63, 4.72, 8.9], [7.1, 2.37, 7.55], [8.76, 3.22, 0.41], [5.86, 3.95, 9.24], [5.68, 9.81, 9.4], [8.11, 0.77, 5.56], [8.82, 3.34, 4.37], [9.7, 3.05, 6.8], [6.54, 3.62, 5.31], [4.34, 8.54, 4.66], [1.05, 1.62, 0.54], [4.93, 7.53, 10.4], [8.24, 5.29, 2.74], [0.92, 5.73, 4.24], [7.42, 6.49, 6.42], [8.4, 7.71, 8.99], [7.2, 8.16, 3.74], [2.93, 6.98, 8.82], [1.45, 6.73, 1.77], [4.31, 2.66, 1.41], [2.03, 8.61, 10.99], [3.15, 4.19, 8.22], [0.92, 10.15, 7.02], [10.04, 5.71, 0.84], [11.03, 5.73, 9.51], [5.88, 5.98, 4.16], [9.21, 1.4, 2.48], [3.12, 3.55, 4.95], [10.82, 10.8, 4.16], [0.29, 10.47, 9.77], [2.97, 9.74, 8.74], [2.68, 4.88, 10.93], [10.35, 8.05, 10.81], [4.22, 5.83, 1.98], [2.42, 1.26, 9.14], [7.31, 9.01, 0.88], [10.11, 10.24, 1.47], [9.2, 9.96, 7.91], [1.6, 8.71, 3.7], [4.04, 5.76, 6.29], [4.37, 8.45, 1.68], [4.0, 0.08, 0.41], [6.79, 2.78, 2.39], [10.02, 7.9, 2.71], [10.6, 3.76, 2.49], [4.29, 1.44, 3.88], [10.38, 8.45, 5.57], [6.02, 10.9, 2.1], [9.67, 5.8, 4.88], [7.62, 6.16, 10.92], [6.26, 1.73, 10.71], [7.25, 9.23, 6.12], [1.42, 1.89, 3.53], [4.56, 0.98, 7.01], [1.76, 7.35, 6.36], [0.83, 4.95, 6.85], [10.93, 3.14, 9.11], [2.55, 10.8, 5.17], [1.63, 10.46, 1.76], [1.63, 1.82, 6.45], [10.16, 6.68, 7.38], [8.55, 1.09, 9.32]], "Ti": [[10.4, 4.57, 8.17], [8.09, 2.48, 5.9], [5.78, 1.58, 1.42], [2.73, 1.74, 4.76], [2.66, 5.72, 7.41], [9.38, 6.45, 10.36], [4.32, 8.46, 8.85], [8.73, 3.14, 2.25], [0.84, 9.72, 5.1], [0.14, 6.67, 5.84]], "Zr": [[0.55, 8.66, 1.55], [7.7, 2.88, 9.68], [3.12, 6.73, 0.49], [2.71, 0.27, 7.35], [10.33, 5.97, 2.83], [5.45, 9.61, 0.41], [7.73, 5.21, 4.73], [6.0, 7.77, 5.38], [8.81, 8.24, 7.01], [2.07, 10.93, 10.71], [0.17, 0.89, 2.21]]}}, "density": {"method": "The volume that VASP's r²SCAN+rVV10 gave after the learned potential's quench.", "known_error": "It was 4% from the measured density (root mean square) in 45 oxide glasses and dense films.", "g_per_cm3": 5.49}, "thermal_conductivity": {"method": "Calculated by the harmonic theory of Allen and Feldman, in r²SCAN+rVV10 without spin, by our plane-wave PAW DFT code. That relaxed the cell's atoms again at its volume, to 0.003 eV/Å, and found its force constants by perturbation theory, at 500 eV and Γ. They were interpolated to 4×4×4 wavevectors, with the long-ranged forces of the Born charges. A mode's diffusivity sums its couplings to the others by the heat flux, and we gave that sum's delta function a Gaussian's standard deviation of 1.1 meV, which is four spacings of the lower half of the modes. The modes have Bose–Einstein statistics, and the structure is frozen at every temperature. Anharmonicity, the long free paths of sound waves, any electrons' heat and a film's interfaces are left out.", "known_error": "It usually reads low, and it failed its check on films. For about 55 bulk oxide glasses at room temperature, it gave a median 0.8 of the measured value, and 0.65 to 1.1 for eight in ten. About a quarter of those were measured as diffusivities, which we multiplied by our own heat capacities. For 19 oxide and nitride films the median was 0.8 too, but that range was 0.5 to 1.6, and it predicted the changes between one laboratory's films no better than assuming none. In–Zn and In–Ga–Zn oxides read 0.45 to 0.75, and no oxide of Hf or Zr could be checked. Other temperatures are nearly unchecked, and the cold values can be much lower still, as Si₃N₄'s was at 100 K.", "cautions": ["Some of these results are doubtful; see the notes after them."], "at_300_k_w_per_m_k": 0.847, "along_x_y_and_z_at_300_k_w_per_m_k": [0.761, 0.838, 0.943], "by_temperature_w_per_m_k": {"100 K": 0.427, "150 K": 0.588, "200 K": 0.706, "250 K": 0.789, "300 K": 0.847, "400 K": 0.919, "500 K": 0.959, "600 K": 0.982}, "notes_on_the_results": {"cautions": ["In this cell, some interpolated modes away from Γ are imaginary, and are left out."]}}, "dielectric_response": {"method": "Perturbation theory in r²SCAN+rVV10 by our DFT code, on a shifted 2×2×2 mesh, with the ions' part from the harmonic modes at Γ. One soft mode can dominate that part in a cell.", "known_error": "These weren't themselves checked against measurements. In 356 oxide cells both constants were a median 2% above those of a method in VASP, whose static constant erred by about 25% against measured oxides. That one was 1.6 to 1.8 times too high for five of nine films with much La or Zr, and only 0.4 to 0.6 of the four highest measured constants, those of Nb₂O₅, SrTa₂O₆, LaLuO₃ and a bismuth borate.", "electronic_dielectric_constant": 4.61, "static_dielectric_constant": 27.1, "mean_born_charges_e": {"La": 4.29, "O": -2.56, "Ti": 4.54, "Zr": 5.1}}, "run_times": ["r²SCAN+rVV10 relaxation, perturbation theory with a field and Allen–Feldman sums in our DFT code (98 atoms): 532 s on 16 vCPUs (AMD EPYC)."]}